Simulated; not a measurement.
{"formula": "ScCoIr2Ga4", "space_group": "R-3m", "property": "electric field gradients and quadrupole couplings", "method": {"name": "r²SCAN", "program": "dft", "known_error": "These runs use the DFT code's usual PAW data, as the ground state did."}, "notes": ["The gradients are for atoms at rest. Vzz is the tensor's principal value of largest size. A coupling is the size of eQVzz/h, for the isotope's tabulated quadrupole moment Q (Stone, IAEA, INDC(NDS)-0833, 2021). A site's number counts its element's sites in the structure's order.", "Spin–orbit coupling is left out, which can move the gradients at and beside Ir. In our tests it moved some heavy elements' by next to nothing, and Bi's in Bi₂Se₃ by over half.", "The gradients are those of the magnetic state, whose order, uneven filling of the orbitals or slight distortion can give a site a gradient or an asymmetry that the structure's symmetry forbids. Where it makes a site's atoms differ, the largest is given. An NQR line leaves out the hyperfine field of that order, which would split it.", "The remaining notes are on the crystal's structure and ground state.", "r²SCAN puts the magnetic metals Cr, Fe and Co too low in energy beside many of their compounds, so one that has been made can seem unstable, most of all where that element is among its competing phases.", "r²SCAN can give a metal moments that are too large, or that the real one lacks, and can choose the wrong order."], "caution": "Some of these results are doubtful; see the notes after them.", "values": {"sites": {"Sc": {"Vzz_1e21_V_per_m2": -0.43, "asymmetry": 0.35, "isotope": "45Sc", "quadrupole_coupling_size_MHz": 2.31, "highest_NQR_line_MHz": 0.489}, "Co": {"Vzz_1e21_V_per_m2": 0.63, "asymmetry": 0.3, "isotope": "59Co", "quadrupole_coupling_size_MHz": 6.38, "highest_NQR_line_MHz": 1.36}, "Ir": {"Vzz_1e21_V_per_m2": 1.17, "asymmetry": 0.53, "Vzz_axis": "at 44° to its shortest bond (to Ga)", "isotope": "191Ir", "quadrupole_coupling_size_MHz": 23.2, "highest_NQR_line_MHz": 12.1}, "Ga1": {"Vzz_1e21_V_per_m2": 1.64, "asymmetry": 0.14, "isotope": "69Ga", "quadrupole_coupling_size_MHz": 6.77, "highest_NQR_line_MHz": 3.4}, "Ga2": {"Vzz_1e21_V_per_m2": 8.02, "asymmetry": 0.08, "isotope": "69Ga", "quadrupole_coupling_size_MHz": 33.2, "highest_NQR_line_MHz": 16.6}}}, "structure": {"cell": {"a": 4.177, "c": 23.696}, "sites": [["Sc", "3a", 0, 0, 0], ["Co", "3b", 0, 0, 0.5], ["Ir", "6c", 0, 0, 0.2438], ["Ga", "6c", 0, 0, 0.133], ["Ga", "6c", 0, 0, 0.3943]], "relaxed_in": "r²SCAN", "starting_structure": "a calculated one from the Alexandria database"}, "ground_state": {"method": "r²SCAN", "program": "dft", "energy_above_hull_meV_per_atom": 104, "magnetic_order": "antiferromagnetic"}, "notes_on_the_results": {"notes": ["At Ir, a coarser mesh of k-points changes the gradient by 11%.", "By Löwdin's projections in the DFT code, Ir's d orbitals hold 8.13 electrons, and dxy + dx²−y² − (dxz + dyz)/2 − dz² is +0.01, with z along the axis of Vzz. These counts move charge from anions to cations, so they compare only between sites with like neighbours, and to about 0.03 electron. A positive imbalance makes Vzz more positive, but uneven p orbitals, which aren't counted, often outweigh it.", "The gradient at Ir is less sure than the known error says.", "At Sc, Co, Ga1 and Ga2, a coarser mesh of k-points may change the gradient by up to a quarter, or by 0.04 × 10²¹ V/m² where it is small.", "The remaining notes are on the crystal's structure and ground state.", "In its magnetic order, a distortion strains the crystal by up to 0.7%, which is averaged out in the structure that is given."]}, "run_times": {"this_property": ["r²SCAN single point with electric field gradients (16 atoms, 792 k-points, spin-polarised): 4.0 min on 16 vCPUs (Intel Xeon).", "r²SCAN single point with electric field gradients on a coarser k-mesh as a check (16 atoms, 360 k-points, spin-polarised): 2.2 min on 16 vCPUs (Intel Xeon).", "r²SCAN single point (16 atoms, 360 k-points, spin-polarised): 92 s on 16 vCPUs (AMD EPYC).", "Together these used 2.1 vCPU-hours."]}}